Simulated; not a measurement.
{"formula": "MoNi12Al3", "space_group": "P4/mmm", "property": "electric field gradients and quadrupole couplings", "method": {"name": "r²SCAN", "program": "our DFT code", "known_error": "In our tests on 74 crystals, none a known magnet or with a U, 83 quadrupole couplings lay typically 10% from the measured ones, but small ones can be far off, and in four salts with nearly degenerate d orbitals Fe's Mössbauer splittings were mostly 1.6 to 3 times too large."}, "notes": ["The gradients are for atoms at rest. Vzz is the tensor's principal value of largest size. A coupling is the size of eQVzz/h, for the isotope's tabulated quadrupole moment Q (Stone, IAEA, INDC(NDS)-0833, 2021). A site's number counts its element's sites in the structure's order.", "The gradients are those of the magnetic state, whose order, uneven filling of the orbitals or slight distortion can give a site a gradient or an asymmetry that the structure's symmetry forbids. Where it makes a site's atoms differ, the largest is given. An NQR line leaves out the hyperfine field of that order, which would split it."], "caution": "Some of these results are doubtful; see the notes after them.", "structure": {"cell": {"a": 3.547, "c": 14.119}, "sites": [["Mo", "1a", 0, 0, 0], ["Ni", "1c", 0.5, 0.5, 0], ["Ni", "1d", 0.5, 0.5, 0.5], ["Ni", "2h", 0.5, 0.5, 0.2511], ["Ni", "4i", 0, 0.5, 0.1259], ["Ni", "4i", 0, 0.5, 0.3768], ["Al", "1b", 0, 0, 0.5], ["Al", "2g", 0, 0, 0.256]], "relaxed_in": "r²SCAN", "starting_structure": "a calculated one from the Alexandria database"}, "values": {"sites": {"Mo": {"Vzz_1e21_V_per_m2": 3.61, "asymmetry": 0.0, "isotope": "95Mo", "quadrupole_coupling_size_MHz": 1.92, "highest_NQR_line_MHz": 0.576}, "Ni1": {"Vzz_1e21_V_per_m2": -3.24, "asymmetry": 0.0, "isotope": "61Ni", "quadrupole_coupling_size_MHz": 12.7, "highest_NQR_line_MHz": 6.35}, "Ni2": {"Vzz_1e21_V_per_m2": -0.44, "asymmetry": 0.0, "isotope": "61Ni", "quadrupole_coupling_size_MHz": 1.71, "highest_NQR_line_MHz": 0.857}, "Ni3": {"Vzz_1e21_V_per_m2": -3.22, "asymmetry": 0.0, "isotope": "61Ni", "quadrupole_coupling_size_MHz": 12.6, "highest_NQR_line_MHz": 6.31}, "Ni4": {"Vzz_1e21_V_per_m2": -3.27, "asymmetry": 0.2, "isotope": "61Ni", "quadrupole_coupling_size_MHz": 12.8, "highest_NQR_line_MHz": 6.44}, "Ni5": {"Vzz_1e21_V_per_m2": -2.05, "asymmetry": 0.32, "isotope": "61Ni", "quadrupole_coupling_size_MHz": 8.02, "highest_NQR_line_MHz": 4.08}, "Al1": {"Vzz_1e21_V_per_m2": 0.01}, "Al2": {"Vzz_1e21_V_per_m2": 0.09, "asymmetry": 0.0, "Vzz_axis": "along c", "isotope": "27Al", "quadrupole_coupling_size_MHz": 0.33, "highest_NQR_line_MHz": 0.099}}}, "ground_state": {"method": "r²SCAN", "program": "our DFT code", "energy_above_hull_meV_per_atom": 0, "magnetic_order": "ferromagnetic", "kind_of_order_is_decided_in_this_method": false}, "notes_on_the_results": {"notes": ["At Al1, a coarser mesh of k-points changes the gradient by 86%.", "By Löwdin's projections, Al1's p orbital along the axis of Vzz holds 0.83 electrons, and the two across it 0.84 each on average; Al2's p orbital along the axis of Vzz holds 0.87 electrons, and the two across it 0.85 each on average. These counts move charge from anions to cations, so they compare only between sites with like neighbours, and to about 0.03 electron. In our tests an imbalance of under 0.2 electron followed the gradient poorly.", "The gradient at Ni1, Ni2, Ni3, Ni4 and Ni5 is less sure than the known error says. In our repeats of gradients over 0.3 × 10²¹ V/m² that passed our other checks, our DFT code's and VASP's sizes differed by over a quarter at 17 of 48 sites of Ni and 12 of 44 of Ir, against 4% of all others.", "At Mo, Ni1, Ni2, Ni3, Ni4 and Ni5, a coarser mesh of k-points may change the gradient by up to a quarter, or by 0.04 × 10²¹ V/m² where it is small.", "At Al1 the asymmetry comes out as 0.00, with Vzz along c, and 27Al's coupling and highest NQR line as 0.042 and 0.012 MHz. Only Vzz is given as a value, and it shows only that the gradient is near zero, since in a metal so small a one may be mostly the k-mesh's noise.", "The remaining notes are on the crystal's structure and ground state.", "The magnetic order is undecided, since the lowest states are too close to rank with confidence. DFT often gives a metal weak moments that the real one lacks, so this one's may not be real."]}, "run_times": {"this_property": ["Our DFT code, r²SCAN single point with electric field gradients, 2 runs (16 atoms, spin-polarised): 33 s (484 k-points) and 56 s (1,014 k-points) on 16 vCPUs (AMD EPYC).", "Our DFT code, r²SCAN single point (16 atoms, 1,352 k-points, spin-polarised): 88 s on 16 vCPUs (AMD EPYC).", "Together these used 47 vCPU-minutes."]}}